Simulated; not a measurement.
{"formula": "NiFeSe4", "space_group": "P2_1/c", "property": "band gap and magnetic moments under pressure", "method": {"name": "r²SCAN, from cells of slightly less and more volume with the shape and atoms relaxed, at 0 K", "program": "dft", "known_error": "In our tests of r²SCAN on nine mostly stiff crystals without moments, the gap's dE/d ln V was on average 1.0 eV from the measured one and its dE/dP 7 meV per GPa, though a soft crystal's error per GPa can be many times that, and those tests say nothing of a magnet's slopes."}, "notes": ["The remaining notes are on the crystal's structure and ground state.", "r²SCAN's large moments can open a gap in a chalcogenide or pnictide of Fe, Co or Ni that is really a metal, as FeSe is, though a real gap may also be over twice as wide.", "r²SCAN can choose the wrong magnetic order, or give one to a crystal that really has none."], "values": {"gap_slope_with_pressure_meV_per_GPa": -58.7, "gap_slope_with_log_volume_eV": 5.32, "least_direct_gap_slope_with_log_volume_eV": 5.46, "log_moment_slope_with_log_volume": 1.78, "hydrostatic_bulk_modulus_GPa": 90.6}, "structure": {"cell": {"a": 5.92, "b": 5.901, "c": 5.89, "beta": 90.31}, "sites": [["Ni", "2a", 0, 0, 0], ["Fe", "2d", 0.5, 0, 0.5], ["Se", "4e", 0.1261, 0.1128, 0.3874], ["Se", "4e", 0.391, 0.6248, 0.3744]], "relaxed_in": "r²SCAN", "starting_structure": "a calculated one from the Alexandria database"}, "ground_state": {"method": "r²SCAN", "program": "dft", "energy_above_hull_meV_per_atom": 20, "band_gap_eV": 0.49, "magnetic_order": "antiferromagnetic"}, "notes_on_the_results": {"notes": ["With 2% less and more volume (steps of 0.02 in ln V), and the shape and atoms relaxed, in the same magnetic order, the pressure changes by +1.92 and −1.70 GPa, which is a bulk modulus of 90.6 GPa. Each 1% of volume changes a by 0.36%, b by 0.33% and c by 0.31%, and the angles too.", "The r²SCAN gap changes by −105 meV when squeezed and by +108 meV when stretched, so dE/d ln V is 5.32 eV and dE/dP is −58.7 meV per GPa.", "The least direct gap changes by −108 meV when squeezed and by +111 meV when stretched, so its dE/d ln V is 5.46 eV and its dE/dP is −60.2 meV per GPa.", "The integral of the spin density's size, which is 0.36 μB per atom, changes by −3.39% when squeezed and by +3.72% when stretched, so d ln m/d ln V is 1.78."]}, "run_times": {"this_property": ["r²SCAN relaxation in a fixed cell, 7 runs (12 atoms, 200 k-points, spin-polarised): from 35 s (1 step) to 63 s (3 steps) on 16 vCPUs (AMD EPYC), summing to 6.1 min.", "r²SCAN single point with band energies, 3 runs (12 atoms, 200 k-points, bands at 80 k-points, spin-polarised): 30 to 34 s each on 16 vCPUs (AMD EPYC), summing to 98 s.", "Together these used 2.1 vCPU-hours."]}}